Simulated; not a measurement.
{"material": "amorphous SiO₂/largely crystalline HfO₂ with an oxide layer of 50% Dy and 50% In, at 3.6×10¹⁴ cations/cm²", "family": "thinner and thicker dipole layers between amorphous silica and largely crystalline hafnia", "design": {"dopant": "Dy", "codopant": "In", "share": 50, "cations": 4}, "added_cations_1e14_per_cm2": {"Dy": 1.81, "In": 1.81}, "method": "Learned potentials made this structure. NEP89 quenched the two films, and PET-MAD relaxed them, and then, with every mass set to 25 u, melted the middle of the stack at 5000 K, held it at 3200 K for 4.5 ps, cooled it to 1400 K in 9 ps and then to 100 K, and relaxed it. r²SCAN in our DFT code at 500 eV (PAW, Γ point, dipole correction) then relaxed it for up to 12 steps, towards 0.12 eV/Å. Atoms tagged 0 stayed where the potentials put them, and those tagged 2 moved as one body. The undoped stacks' and crystalline oxides' values were calculated beforehand in our DFT code, with the same PAW files. A threshold shift is the vacuum step of a blank, which is the same stack with a layer of HfO₂, less this stack's. The learned potential is poor for open 4f shells, so it melted Y in place of Dy, and only the DFT relaxation tells the two apart. There Dy is trivalent, with its 4f electrons held in the core, so their levels are left out of the gap. The blank's layer has as many cations as this one. What HSE06 adds to the blank is taken from a blank with eight. No cell was tested for whether bonds still join the silica to the hafnia.", "check_against_measurements": "At this dose the method failed its check. With La, Al and Y, mean shifts from the blank were 0.165 V off, where predicting no shift gives 0.166, though the three came out in the measured order. From the stack with no layer, which wasn't the check's zero, they were 0.05 V off. The measured values were interpolated or scaled from other doses, and the other elements and quantities are unchecked at this one. Measured with Dy alone, in other stacks: about −0.25 V from a 1 nm cap, of which an unknown share reached the interface (Van Elshocht et al., Journal of Vacuum Science and Technology B 27, 209, 2009). No measured shift was compared for In.", "limits": "There is no silicon channel, gate metal or fixed charge, and the layer was put at the interface by hand. The potentials have no explicit long-range electrostatics. PET-MAD's energies favour large dipoles more than r²SCAN's do, so it probably exaggerates differences between layers. The slab's free faces can set its gap. The melt's height is fixed by an assumed volume for each oxide, which the added thickness mostly repeats.", "note": "This is one small glass. Its step scatters from glass to glass by 0.6 to 1.2 V, depending on the layer, so only the mean of many is a prediction. A state's shares are as our DFT code divides it among the atoms, and another division would give other shares.", "caution": "Some of these results are doubtful; see the notes after them.", "zero_of_the_shifts": "The blank only adds HfO₂ to HfO₂, which should shift nothing, yet its vacuum step lies 0.21 ± 0.05 V from that of the stack with no layer, for an unknown cause. So the zero of these shifts is unsure by about that much, and those from the blank were mostly more negative than the measured ones. This layer's mean shift is negative from the blank and positive from the stack with no layer, so the calculation doesn't show which way it moves a threshold.", "threshold_shift_of_all_cells_V": {"mean": -0.118, "standard_error": 0.064, "cells": 128, "mean_from_the_stack_with_no_layer": 0.095}, "r2SCAN": {"vacuum_step_hafnia_less_silica_eV": -0.595, "slab_gap_eV": 3.321, "highest_filled_state_shares": {"O": 0.94, "Si": 0.0, "Hf": 0.06, "Dy": 0.0, "In": 0.0}, "lowest_empty_state_shares": {"O": 0.49, "Si": 0.02, "Hf": 0.14, "Dy": 0.0, "In": 0.33}, "threshold_shift_V": -0.327, "largest_force_left_eV_per_angstrom": 0.075, "dopants": {"Dy": {"effective_coordination_number": 5.7, "oxygen_bond_angstrom": 2.246, "share_of_its_oxygens_on_Si": 0.33, "share_of_its_oxygens_on_Hf": 0.75}, "In": {"effective_coordination_number": 3.91, "oxygen_bond_angstrom": 2.077, "share_of_its_oxygens_on_Si": 0.5, "share_of_its_oxygens_on_Hf": 0.75}}, "Si_O_Si_bridges": 41, "oxygens_on_one_Si": 14, "O_O_bonds": 0}, "structure_from_the_learned_potentials": {"cell_angstrom": [10.5, 10.5, 28.0], "elements": "O O Si Si Si O O O Si O O Si O O Si O Si O Si Si O O O O O Si O Si O O O O Si O Si Si O O Si O O O O Si O O O O O O Si O O Si O O O O O O Si O Si O Si Si O O O Si Si O O O O O O O Hf O O Hf O Hf O Hf Hf O Hf O Hf Hf O O Hf O O O Hf O O O O O O Hf O O Hf O O Hf O O Hf O Hf O Hf O Hf Hf Hf O Hf O Hf O O O Hf O O O O O O O O O Hf O O Hf Dy O In O O O In Dy O O", "tags": "1110001110011001101110100001111000000010001001111010111100111110101110002211112111212211122112112221222112211121111121111221221112121211221111121111111111", "positions_angstrom": [[4.815, 8.781, 10.468], [9.636, 0.899, 10.389], [1.08, 6.574, 11.078], [5.177, 0.056, 6.874], [10.236, 8.836, 7.26], [8.065, 0.122, 8.573], [2.004, 4.998, 14.972], [0.006, 9.98, 14.388], [4.041, 0.563, 14.67], [1.141, 4.42, 7.654], [4.697, 5.555, 5.694], [0.892, 5.387, 13.844], [7.342, 4.745, 15.728], [2.021, 5.082, 5.289], [1.091, 3.98, 6.087], [1.358, 5.493, 12.276], [3.96, 7.992, 11.628], [6.965, 6.523, 6.837], [9.089, 10.063, 9.68], [4.665, 4.216, 9.341], [1.044, 6.14, 9.528], [5.476, 10.496, 8.437], [8.262, 6.806, 9.237], [4.266, 1.364, 6.475], [8.49, 2.088, 6.844], [3.159, 6.142, 5.819], [2.283, 10.496, 5.504], [5.059, 10.341, 10.019], [3.275, 5.035, 9.474], [1.568, 2.163, 10.275], [7.385, 6.533, 11.54], [9.384, 10.019, 6.464], [2.674, 8.983, 6.017], [4.204, 9.258, 6.595], [2.622, 1.268, 6.487], [8.585, 3.684, 6.501], [8.774, 4.814, 7.681], [2.877, 6.382, 7.407], [2.828, 1.635, 9.424], [6.706, 0.15, 6.268], [2.934, 7.616, 5.136], [1.292, 8.655, 6.849], [1.162, 10.385, 11.565], [8.154, 0.487, 6.995], [1.854, 2.555, 5.909], [8.37, 8.983, 10.693], [0.665, 7.024, 14.292], [3.59, 0.473, 10.233], [7.03, 2.428, 13.16], [9.471, 7.399, 7.067], [6.472, 0.915, 12.613], [7.084, 4.106, 5.91], [9.677, 8.254, 15.98], [0.508, 1.289, 11.201], [6.11, 0.621, 11.044], [6.253, 4.953, 13.23], [10.009, 3.853, 5.654], [5.543, 4.683, 8.057], [3.787, 8.803, 12.984], [10.051, 7.135, 11.333], [8.524, 7.356, 10.719], [5.642, 4.497, 10.631], [0.358, 7.183, 15.901], [2.164, 1.002, 8.047], [6.035, 5.623, 11.771], [2.068, 5.464, 8.47], [0.128, 2.225, 12.436], [4.057, 2.71, 9.168], [5.064, 0.849, 13.437], [8.352, 6.4, 7.7], [6.032, 5.204, 6.584], [10.206, 9.215, 8.841], [9.364, 3.298, 21.22], [1.858, 10.159, 20.601], [10.234, 1.717, 19.453], [2.137, 10.409, 17.214], [10.046, 5.165, 19.239], [10.33, 5.985, 16.87], [3.3, 8.559, 21.05], [4.855, 1.652, 19.095], [7.3, 4.567, 18.915], [8.618, 8.936, 17.673], [9.942, 8.642, 22.864], [5.856, 3.61, 20.015], [1.888, 1.564, 22.526], [3.069, 1.522, 20.863], [0.789, 0.888, 15.665], [4.858, 5.583, 20.015], [8.351, 1.578, 17.058], [4.118, 3.341, 21.016], [8.675, 1.379, 21.015], [0.718, 0.031, 18.931], [10.43, 8.564, 18.615], [6.799, 4.715, 21.76], [6.032, 10.456, 19.867], [9.413, 3.292, 17.509], [9.755, 6.992, 20.979], [7.201, 7.705, 22.791], [5.926, 6.579, 21.839], [2.428, 0.552, 14.36], [9.869, 10.134, 20.725], [1.493, 3.514, 20.726], [1.969, 8.61, 22.68], [6.805, 2.14, 20.849], [4.731, 6.588, 11.836], [0.615, 6.885, 22.44], [1.712, 6.774, 20.741], [2.199, 1.718, 19.064], [3.214, 5.334, 16.564], [4.119, 3.835, 17.603], [1.881, 4.989, 22.749], [3.578, 2.003, 17.505], [4.72, 4.925, 15.253], [4.265, 1.982, 15.52], [8.472, 5.11, 17.37], [7.768, 10.109, 16.223], [8.708, 5.202, 20.981], [7.656, 10.473, 13.113], [0.663, 3.361, 18.646], [9.978, 4.67, 14.012], [0.94, 6.791, 18.811], [3.012, 5.135, 21.04], [0.5, 3.347, 22.42], [7.735, 7.072, 17.403], [8.371, 8.502, 21.386], [9.884, 1.382, 22.708], [3.538, 8.832, 17.195], [2.081, 5.131, 18.44], [4.326, 9.786, 15.598], [7.368, 10.295, 21.384], [8.496, 9.39, 14.527], [9.905, 5.173, 22.761], [7.522, 8.909, 19.303], [5.385, 8.35, 20.602], [7.428, 6.756, 20.43], [5.067, 9.424, 18.276], [3.93, 6.725, 22.101], [4.296, 10.483, 21.288], [10.048, 0.23, 17.229], [4.468, 6.958, 16.887], [5.955, 3.367, 14.831], [1.567, 2.571, 16.86], [7.709, 0.86, 18.795], [0.676, 10.232, 22.314], [5.958, 7.221, 18.761], [7.333, 7.861, 14.335], [6.2, 6.388, 14.931], [2.303, 7.677, 11.281], [9.544, 1.824, 15.259], [1.802, 7.406, 16.7], [9.125, 2.89, 13.534], [1.659, 9.212, 13.134], [6.763, 2.294, 16.218], [2.749, 8.15, 19.062]]}, "structure_after_r2SCAN": {"cell_angstrom": [10.5, 10.5, 28.0], "elements": "O O Si Si Si O O O Si O O Si O O Si O Si O Si Si O O O O O Si O Si O O O O Si O Si Si O O Si O O O O Si O O O O O O Si O O Si O O O O O O Si O Si O Si Si O O O Si Si O O O O O O O Hf O O Hf O Hf O Hf Hf O Hf O Hf Hf O O Hf O O O Hf O O O O O O Hf O O Hf O O Hf O O Hf O Hf O Hf O Hf Hf Hf O Hf O Hf O O O Hf O O O O O O O O O Hf O O Hf Dy O In O O O In Dy O O", "tags": "1110001110011001101110100001111000000010001001111010111100111110101110002211112111212211122112112221222112211121111121111221221112121211221111121111111111", "positions_angstrom": [[4.745, 8.787, 10.442], [9.599, 0.946, 10.352], [1.016, 6.572, 11.012], [5.177, 0.056, 6.874], [10.236, 8.836, 7.26], [8.065, 0.122, 8.573], [1.796, 4.934, 14.832], [-0.191, 9.922, 14.241], [3.803, 0.629, 14.511], [1.141, 4.42, 7.654], [4.697, 5.555, 5.694], [0.718, 5.345, 13.691], [7.13, 4.65, 15.652], [2.021, 5.082, 5.289], [1.091, 3.98, 6.087], [1.271, 5.439, 12.152], [3.875, 8.015, 11.602], [6.965, 6.523, 6.837], [9.093, 10.077, 9.675], [4.649, 4.223, 9.332], [1.004, 6.171, 9.458], [5.476, 10.496, 8.437], [8.229, 6.827, 9.223], [4.266, 1.364, 6.475], [8.49, 2.088, 6.844], [3.159, 6.142, 5.819], [2.283, 10.496, 5.504], [4.989, 10.339, 9.986], [3.254, 5.038, 9.482], [1.537, 2.211, 10.264], [7.313, 6.58, 11.506], [9.384, 10.019, 6.464], [2.674, 8.983, 6.017], [4.204, 9.258, 6.595], [2.622, 1.268, 6.487], [8.585, 3.684, 6.501], [8.774, 4.814, 7.681], [2.877, 6.382, 7.407], [2.794, 1.658, 9.423], [6.706, 0.15, 6.268], [2.934, 7.616, 5.136], [1.292, 8.655, 6.849], [1.104, 10.391, 11.449], [8.154, 0.487, 6.995], [1.854, 2.555, 5.909], [8.359, 9.011, 10.691], [0.483, 6.978, 14.126], [3.529, 0.476, 10.214], [6.856, 2.493, 12.989], [9.471, 7.399, 7.067], [6.301, 0.984, 12.522], [7.084, 4.106, 5.91], [9.431, 8.193, 15.796], [0.468, 1.325, 11.172], [6.021, 0.666, 10.956], [6.16, 4.983, 13.19], [10.009, 3.853, 5.654], [5.543, 4.683, 8.057], [3.649, 8.842, 12.939], [10.002, 7.146, 11.294], [8.473, 7.38, 10.704], [5.607, 4.528, 10.616], [0.117, 7.131, 15.718], [2.164, 1.002, 8.047], [5.966, 5.67, 11.748], [2.068, 5.464, 8.47], [0.069, 2.214, 12.438], [4.029, 2.721, 9.156], [4.867, 0.948, 13.311], [8.352, 6.4, 7.7], [6.032, 5.204, 6.584], [10.206, 9.215, 8.841], [9.039, 3.284, 21.037], [1.533, 10.144, 20.419], [9.944, 1.701, 19.272], [1.837, 10.377, 17.04], [9.751, 5.153, 19.046], [10.075, 5.944, 16.69], [2.976, 8.544, 20.867], [4.538, 1.634, 18.938], [7.075, 4.5, 18.832], [8.344, 8.809, 17.491], [9.618, 8.628, 22.682], [5.564, 3.591, 19.898], [1.564, 1.549, 22.344], [2.745, 1.508, 20.681], [0.533, 0.874, 15.495], [4.56, 5.578, 19.84], [8.06, 1.522, 16.916], [3.793, 3.326, 20.833], [8.351, 1.365, 20.833], [0.405, 0.016, 18.749], [10.136, 8.518, 18.459], [6.475, 4.7, 21.578], [5.71, 10.464, 19.706], [9.147, 3.239, 17.322], [9.43, 6.978, 20.796], [6.877, 7.691, 22.608], [5.601, 6.564, 21.657], [2.197, 0.555, 14.191], [9.544, 10.119, 20.542], [1.169, 3.5, 20.544], [1.645, 8.596, 22.497], [6.46, 2.12, 20.77], [4.65, 6.618, 11.817], [0.29, 6.87, 22.257], [1.387, 6.76, 20.558], [1.898, 1.703, 18.871], [2.994, 5.32, 16.405], [3.849, 3.807, 17.452], [1.556, 4.975, 22.566], [3.307, 1.982, 17.329], [4.528, 4.931, 15.145], [3.962, 2.068, 15.33], [8.244, 5.052, 17.288], [7.506, 10.042, 16.112], [8.384, 5.188, 20.798], [7.457, 10.535, 13.049], [0.387, 3.335, 18.463], [9.774, 4.68, 13.802], [0.69, 6.775, 18.613], [2.688, 5.12, 20.858], [0.176, 3.332, 22.238], [7.403, 7.0, 17.204], [8.046, 8.487, 21.204], [9.56, 1.367, 22.525], [3.27, 8.845, 17.016], [1.82, 5.105, 18.286], [4.1, 9.902, 15.5], [7.044, 10.281, 21.201], [8.281, 9.396, 14.403], [9.58, 5.158, 22.578], [7.214, 8.924, 19.085], [5.061, 8.336, 20.42], [7.104, 6.76, 20.241], [4.758, 9.419, 18.122], [3.606, 6.711, 21.919], [3.972, 10.468, 21.105], [9.761, 0.197, 17.055], [4.207, 6.976, 16.725], [5.715, 3.355, 14.675], [1.289, 2.541, 16.676], [7.382, 0.951, 18.689], [0.352, 10.217, 22.131], [5.623, 7.228, 18.603], [7.132, 7.867, 14.188], [6.088, 6.374, 14.929], [2.232, 7.671, 11.23], [9.257, 1.753, 15.088], [1.545, 7.382, 16.528], [8.937, 2.88, 13.392], [1.487, 9.184, 13.026], [6.489, 2.179, 15.992], [2.47, 8.126, 18.878]]}, "notes_on_the_results": {"known_limit": "Where our DFT code holds a lanthanide's 4f shell in the core, it uses pslibrary's PAW files with an added f projector. That projector was set by agreement with VASP, so a repeat in VASP isn't wholly independent. "}, "run_times": ["melt and quench of 2 cells with the learned potential PET-MAD, 64 runs (154 atoms): 1,740 to 5,097 s each on 4 vCPUs (AMD EPYC, Intel Xeon).", "r²SCAN relaxation in our DFT code, 128 runs (154 atoms): 79 to 1,364 s each on 16 vCPUs (AMD EPYC, Intel Xeon).", "HSE06 single point in our DFT code, 4 runs (154 atoms): 399 to 471 s each on 16 vCPUs (AMD EPYC)."]}